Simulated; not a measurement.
{"formula": "Pt2SeS3", "space_group": "C2/m", "property": "refractive index and optical absorption", "method": {"name": "r²SCAN+rVV10 by independent particles, moved to HSE06's gap, without excitons, local fields, phonons or spin–orbit coupling", "program": "dft", "known_error": "In our tests on 54 crystals with direct gaps over 1.2 eV, it missed the refractive index measured below the gap by 3% on average, while Abbe numbers were about a quarter too high, and absorption near the edge was often only half the measured."}, "notes": ["Local fields would lower the index and the absorption most for light polarised perpendicular to its layers. In our tests on four layered semiconductors, that index less the one within the layers was 0.2 to 0.6 too high, so a large birefringence may be half the real one, and a small one many times too small or of the wrong sign. If p, d or f levels of Pt form a band edge, spin–orbit coupling mixes them, which can brighten a weak or forbidden transition, though not one that parity forbids, and can shrink the spread between polarisations.", "The onsets share the error of HSE06's gap. In our tests on nine compounds of Pd, Pt or Ir without moments, none an oxide, fluoride or chloride, HSE06 missed the measured gap by 0.3 eV on average, either way.", "Coordinates of k are in the reciprocal axes of the conventional cell."], "caution": "Some of these results are doubtful; see the notes after them.", "values": {"refractive_index_at_long_wavelengths": 3.44, "electronic_permittivity": 11.9, "refractive_index_at_589_nm": 4.56, "refractive_index_at_589_nm_by_polarisation": {"perpendicular to the bc plane": 3.94, "along c": 4.84, "along b": 4.9}, "birefringence_at_long_wavelengths": 0.582, "birefringence_at_589_nm": 0.96, "abbe_number": null, "onset_of_direct_absorption_at_1_per_μm_eV": 1.84, "onset_above_band_gap_eV": 0.39, "onset_of_direct_absorption_at_10_per_μm_eV": 2.17, "direct_absorption_at_589_nm_per_μm": 7.1, "efficiency_of_an_ideal_solar_cell_0.5_μm_thick_by_direct_absorption_percent": 19.2}, "structure": {"cell": {"a": 15.162, "b": 3.567, "c": 12.349, "beta": 131.97}, "sites": [["Pt", "4i", 0.2466, 0, 0.121], ["Pt", "4i", 0.2524, 0, 0.625], ["Se", "4i", 0.1252, 0, 0.1906], ["S", "4i", 0.1465, 0, 0.7059], ["S", "4i", 0.3602, 0, 0.5471], ["S", "4i", 0.3606, 0, 0.0514]], "relaxed_in": "r²SCAN+rVV10", "starting_structure": "a calculated one from the Alexandria database"}, "ground_state": {"method": "r²SCAN+rVV10", "program": "dft", "energy_above_hull_meV_per_atom": 17, "magnetic_order": "none"}, "notes_on_the_results": {"notes": ["Every transition is moved up by 0.59 eV, which makes the least direct gap 1.84 eV, as in HSE06. The band gap in HSE06 is 1.45 eV, and without phonons nothing is absorbed between the two.", "The transition across r²SCAN+rVV10's least direct gap, at a point near k = (0.2, 0.23, −0.53), is weak: its Kane energy 2|p|²/m is 0.91 eV, as a mean over polarisations. The first transition at that point whose mean Kane energy is 1 eV or more lies 0.61 eV higher.", "Some polarisation reaches 1 per μm at 1.84 eV, and at 2.00 eV all of them do, a spread of 0.16 eV. The first polarisation lies perpendicular to the bc plane and the last along b, 90° apart.", "Up to 9 eV, the mean ε₂, smoothed, has peaks of 20 at 3.2 eV and 8.3 at 7.8 eV.", "Light of 589 nm lies above the direct gap, so the index there is the real part of a complex one, which we haven't tested and which can change fast with the wavelength. The mean index rises by 0.3292 from 656 to 486 nm, for an Abbe number of 10.8, which doesn't count, since the crystal absorbs at or near those wavelengths.", "The mean indices, the absorption, its onsets and the efficiency are from n and k averaged over the three principal polarisations, whose permittivities are the eigenvalues of the complex tensor. The electronic permittivity is the mean of those eigenvalues in the static limit, and so needn't be the mean index squared. At 589 nm the three polarisations have indices of 3.94, 4.84 and 4.90, and coefficients 4πk/λ of 17, 2.2 and 2.4 per μm. The onsets that are given for single polarisations are for linear ones, which needn't be these. Where the polarisations differ much, a real film or powder can be far from their mean, depending on its grains' size and orientation.", "Sunlight (AM1.5G) offers 30.9 mA/cm² above the band gap of 1.45 eV, of which a film 500 nm thick on a mirror, with no reflection at its front, absorbs 18.3 by direct transitions. With only the radiative loss of a perfect absorber with that gap, a film's efficiency would be 19.2%. With so indirect a gap a real film also absorbs with a phonon's help, as silicon does, and could be far more efficient.", "The remaining notes are on the crystal's structure and ground state.", "At its size, the gap in r²SCAN+rVV10 is typically 20 to 40% too narrow, by our tests, and can be under half the real one."]}, "run_times": {"this_property": ["HSE06 single point with band energies (12 atoms, 81 k-points, bands at 12 k-points): 50 s on 16 vCPUs (AMD EPYC).", "HSE06 single point (12 atoms, 81 k-points): 1.7 min on 16 vCPUs (AMD EPYC).", "r²SCAN+rVV10 single point with independent-particle optics, 2 runs (12 atoms, 120 k-points): 33 s (1 k-point for the optics, 38 empty bands) and 13 min (68 empty bands) on 4 vCPUs (AMD EPYC).", "Together these used 95 vCPU-minutes."]}}